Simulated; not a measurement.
{"formula": "NH4BH4", "space_group": "Pma2", "property": "relaxed structure and formation energy", "method": {"name": "r²SCAN+rVV10", "program": "dft", "known_error": "On molecular and organic crystals with hydrogen in our tests, none with a Hubbard U, it put 14 formation energies 0.1 eV per atom below their measured enthalpies, and made volumes 5% too small, on average. Its competing phases and elements may have used any of our builds. Put on one zero, their energies agreed within 0.13 meV per atom in nine of ten, but about one magnetic run in fifty ended in another state."}, "notes": ["The hull is built from a list of measured and predicted phases of these elements, in the same method. Most of those were relaxed by a learned potential and then loosely by DFT, which in a few left the potential's cell as it was.", "The formation energy leaves out zero-point energy, which matters with so much hydrogen, and in our tests those of compounds rich in N–H bonds lay 0.06 to 0.19 eV per atom below their measured enthalpies.", "The cohesive energy is relative to free atoms, and not to free molecules.", "A label such as H1 counts that element's sites, in the structure's order.", "Our list of phases has no other structure of this formula, so none was compared.", "In a crystal of molecules, the gap in r²SCAN+rVV10 was typically 35 to 45% narrower than by G₀W₀ in our tests."], "structure": {"cell": {"a": 8.289, "b": 4.041, "c": 3.99}, "sites": [["N", "2a", 0, 0, 0], ["H", "2c", 0.25, 0.1774, 0.4932], ["H", "2c", 0.25, 0.4888, 0.878], ["H", "4d", 0.0776, 0.1332, 0.1487], ["H", "4d", 0.0659, 0.8407, 0.8515], ["H", "4d", 0.1301, 0.6041, 0.4595], ["B", "2c", 0.25, 0.4704, 0.572]], "relaxed_in": "r²SCAN+rVV10", "before_relaxation": {"source": "a calculated one from the Materials Project", "space_group": "Pma2", "cell": {"a": 8.64, "b": 4.143, "c": 4.09}, "sites": [["N", "2a", 0, 0, 0], ["H", "2c", 0.25, 0.1607, 0.4755], ["H", "2c", 0.25, 0.5049, 0.8181], ["H", "4d", 0.0658, 0.1501, 0.1467], ["H", "4d", 0.0732, 0.8627, 0.8552], ["H", "4d", 0.1347, 0.5729, 0.3968], ["B", "2c", 0.25, 0.4546, 0.5223]]}}, "values": {"formation_energy_eV_per_atom": -0.218, "energy_above_hull_meV_per_atom": 67, "cohesive_energy_eV_per_atom": 3.2, "band_gap_eV": 6.07, "gap_is_direct": true, "least_direct_gap_eV": 6.07, "density_g_per_cm3": 0.82, "volume_Å3_per_atom": 6.68, "magnetic_order": "none", "dimensions_of_bonding": 0, "is_polar": true, "nearest_neighbours_Å": {"N–H": 1.03, "H–B": 1.22}, "neighbours": {"N": "4 H at 1.03 Å", "H1, H2 and H5": "1 B at 1.22 to 1.23 Å", "H3 and H4": "1 N at 1.03 Å", "B": "4 H (3 at 1.22 and 1 at 1.23 Å)"}, "lowest_mixture_of_other_formulas": [{"formula": "H2", "space_group": "I4/mmm", "share_of_atoms": 0.8, "formation_energy_eV_per_atom": -0.004, "structure_is_from": "the Materials Project"}, {"formula": "BN", "space_group": "P6_3/mmc", "share_of_atoms": 0.2, "formation_energy_eV_per_atom": -1.409, "structure_is_from": "the Materials Project"}], "energy_above_that_mixture_meV_per_atom": 67}, "notes_on_the_results": {"notes": ["DFT reaches this structure both by itself and after a learned potential has taken the relaxation's first steps. No distortion of lower symmetry was looked for, except any that an order of spins or orbitals brings, so the crystal may be unstable against one.", "The strongest bonds, judged by their lengths, form separate NH₄ and BH₄ groups, and the shortest contact between those is H–H at 1.91 Å. Between atoms other than H it is N–B at 3.29 Å.", "The formation energy is relative to N₂ molecules, H₂ molecules and α-rhombohedral B.", "No moments survive from a start with parallel spins.", "The band gap is direct, at the zone-boundary point k = (0, 0.5, 0). Here k is in the reciprocal axes of the conventional cell."]}, "run_times": {"relaxation_and_ground_state": ["r²SCAN+rVV10 single point, 2 runs (20 atoms, 64 k-points, spin-polarised): 11 s each on 4 vCPUs (AMD EPYC).", "r²SCAN+rVV10 relaxation, 2 runs (20 atoms): 7 s (294 k-points, 2 steps) and 10 s (64 k-points, 9 steps) on 16 vCPUs (AMD EPYC).", "r²SCAN+rVV10 relaxation, 2 runs (20 atoms, 48 k-points): 13 s (7 steps) and 18 s (6 steps) on 4 vCPUs.", "r²SCAN+rVV10 single point with band energies (20 atoms, 64 k-points, bands at 103 k-points): 8 s on 16 vCPUs (AMD EPYC).", "r²SCAN+rVV10 single point with band energies (20 atoms, 64 k-points, bands at 4 k-points): 8 s on 4 vCPUs (AMD EPYC).", "Together these used 11 vCPU-minutes."]}}